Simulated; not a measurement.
{"formula": "RbBaInAs2", "space_group": "C2/m", "property": "orbital make-up of the electronic states", "method": {"name": "r²SCAN+rVV10, with Löwdin's projections of the states", "program": "our DFT code", "known_error": "In our tests on 61 crystals, our DFT code and VASP agreed within 0.05 eV on a centre and 1 point on a share nine times in ten, but another choice of orbitals often changes a share by 10 to 60% of itself, and typically moves a centre by 0.1 eV, or by 0.3 for an early metal's d and 0.7 for a metal's p."}, "notes": ["Our DFT code projects the states on free atoms' orbitals, made orthogonal by Löwdin's method, and our own script averages over energy, so counts and shares are approximate.", "A shell's centre is the mean energy of the middle 80% of its filled states, over all its element's atoms, and its marks are the means around their 10% and 90% points. Its count includes its share of the bonds, so a formally empty shell has one too.", "Energies are from the valence-band top, and states are counted down to −17 eV. A shell may have gaps between its marks, so its centre is a mean and needn't be a level. Weight in a distant band can pull a mark far out, and the centre too.", "The shares of the highest filled and the lowest empty state are means over any states that are degenerate with them. Those within 0.3 eV can differ, since a flatter band nearby can outweigh that state.", "The rest of the states lies in shells that aren't named, such as most elements' outer s, or in no orbital, as between the atoms. At the lowest empty state it is so large that the named shells are a poor description. Most metals' empty p shells aren't projected on, so their neighbours' counts and shares take in part of that weight.", "The empty d shell of Ba is projected on for the shares, and not for the counts.", "The d shell of Ba is wide enough to take in part of the neighbours' states, so its weight in the filled states can be too high.", "These states are calculated without spin–orbit coupling, which would split Ba 5p, In 5p and Rb 4p."], "caution": "The crystal's structure or ground state is in some doubt; see the notes after the results.", "structure": {"cell": {"a": 17.211, "b": 4.56, "c": 10.057, "beta": 117.77}, "sites": [["Rb", "4i", 0.0979, 0, 0.4339], ["Ba", "4i", 0.2364, 0, 0.1712], ["In", "4i", 0.4427, 0, 0.1016], ["As", "4i", 0.1186, 0, 0.8133], ["As", "4i", 0.3847, 0, 0.7986]], "relaxed_in": "r²SCAN+rVV10", "starting_structure": "a calculated one from the Alexandria database"}, "values": {"filled_shells": {"Rb 4p": {"electrons_per_atom": 6.0, "centre_eV": -12.04, "lower_mark_eV": -12.2, "upper_mark_eV": -11.8}, "Ba 5p": {"electrons_per_atom": 6.0, "centre_eV": -13.35, "lower_mark_eV": -13.6, "upper_mark_eV": -12.4}, "In 5s": {"electrons_per_atom": 1.1, "centre_eV": -5.55, "lower_mark_eV": -10.3, "upper_mark_eV": -4.2}, "In 5p": {"electrons_per_atom": 1.8, "centre_eV": null, "lower_mark_eV": null, "upper_mark_eV": -1.4}, "As 4s": {"electrons_per_atom": 1.7, "centre_eV": -9.77, "lower_mark_eV": -11.4, "upper_mark_eV": -7.2}, "As 4p": {"electrons_per_atom": 4.3, "centre_eV": -1.57, "lower_mark_eV": -4.1, "upper_mark_eV": -0.5}}, "shares_within_0.3_eV_of_the_valence_band_top_percent": {"As 4p": 85, "Ba 5d": 9, "In 5p": 1, "the rest": 4}, "shares_within_0.3_eV_of_the_conduction_band_bottom_percent": {"As 4p": 25, "As 4s": 16, "In 5s": 12, "Ba 5d": 6, "In 5p": 4, "the rest": 37}, "shares_of_the_highest_filled_state_percent": {"As 4p": 92, "Ba 5d": 4, "the rest": 4}, "shares_of_the_lowest_empty_state_percent": {"As 4s": 20, "As 4p": 19, "In 5s": 10, "Ba 5d": 4, "In 5p": 3, "the rest": 44}}, "ground_state": {"method": "r²SCAN+rVV10", "program": "our DFT code", "energy_above_hull_meV_per_atom": 66, "magnetic_order": "none"}, "notes_on_the_results": {"notes": ["Part of In 5p lies far down, among the s bands, which pull its lower mark down to −10.6 eV, and can pull its centre too, which comes out at −3.93 eV, so neither is given as a value.", "The highest energy at which Rb 4p holds most of the states is −11.84 eV, and the next band begins 1.10 eV above that. The highest energy at which Ba 5p holds most of the states is −13.09 eV, and the next band begins 0.85 eV above that.", "The remaining notes are on the crystal's structure and ground state.", "In r²SCAN+rVV10, a gap as narrow as this crystal's is often half the real one, or less."]}, "run_times": {"this_property": ["Our DFT code, r²SCAN+rVV10 single point with density of states, 2 runs (10 atoms, 7×7×7 k-mesh, 13×13×13 k-mesh for the density of states): 2.4 to 3.3 min each on 16 vCPUs (Intel Xeon).", "Of these, the runs added for the analysis of the shells (methods run: r²SCAN+rVV10) used 53 vCPU-minutes.", "Of these, the runs added for the analysis of the band edges (methods run: r²SCAN+rVV10) used 38 vCPU-minutes.", "A calculation may also rest on runs that weren't added for it."]}}